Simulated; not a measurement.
{"formula": "Ca3Ru2O7", "space_group": "P2/c", "property": "magnetic ground state among collinear orders", "method": {"name": "r²SCAN", "program": "dft", "known_error": "On oxides and halides that come out as metals without a U in our tests, it told rightly whether a magnet has a net moment or is an antiferromagnet in 25 of 44, and gave moments to 32 of 38 that have no magnetic order. Its competing phases and elements may have used any of our builds. Put on one zero, their energies agreed within 0.13 meV per atom in nine of ten, but about one magnetic run in fifty ended in another state."}, "notes": ["The moments are spins alone, and a site's is that within a sphere whose radius is about 0.4 of its atom's shortest bond. That holds only a third to three quarters of a 4d or 5d ion's spin.", "A label such as O1 counts that element's sites, in the structure's order.", "Without a U, r²SCAN can turn an insulating oxide or halide with moments into a metal.", "r²SCAN can give a metal moments that are too large, or that the real one lacks, and can choose the wrong order."], "caution": "Some of these results are doubtful; see the notes after them.", "values": {"magnetic_order": "ferromagnetic", "kind_of_order_is_decided_in_this_method": false, "net_moment_μB_per_formula_unit": 4.0, "magnetisation_T": 0.32, "site_moments_μB": {"Ru": 1.12, "O1": 0.19, "O4": 0.06, "O3": 0.15, "O2": 0.15}, "spin_polarisation_at_fermi_level_percent": -100, "whole_band_gap_of_the_insulating_spin_eV": 1.55, "list_of_orders_from_another_structure_or_filling": [{"order": "parallel spins", "energy_meV_per_magnetic_atom": 0}, {"order": "spins opposed in none of the Ru–Ru pairs at 3.78 Å, none at 3.99 Å and half at 6.67 Å", "energy_meV_per_magnetic_atom": 1.5}, {"order": "spins opposed in none of the Ru–Ru pairs at 3.78 Å, all at 3.99 Å and half at 6.67 Å", "energy_meV_per_magnetic_atom": 52}, {"order": "spins opposed in none of the Ru–Ru pairs at 3.78 Å, all at 3.99 Å and all at 6.67 Å", "energy_meV_per_magnetic_atom": 53}, {"order": "spins opposed in all of the Ru–Ru pairs at 3.78 Å, all at 3.99 Å and 3/4 at 6.67 Å", "energy_meV_per_magnetic_atom": 181}]}, "measured": ["Measured on Ca3Ru2O7 (Cmc21): ordered moment 1.8 μB (for Ru, give or take 0.2, at 3.5 K, by neutron diffraction, on a single crystal).", "Measured on Ca3Ru2O7 (bilayered Ruddlesden-Popper n=2, field-induced ferromagnetic state, Cmc21): ordered moment 1.73 μB (single crystal, for Ru, magnetisation)."], "structure": {"cell": {"a": 10.275, "b": 5.452, "c": 5.358, "beta": 103.96}, "sites": [["Ca", "2e", 0, 0.2413, 0.25], ["Ca", "4g", 0.3766, 0.2716, 0.4616], ["Ru", "4g", 0.1964, 0.2477, 0.848], ["O", "2e", 0, 0.8137, 0.25], ["O", "4g", 0.1734, 0.446, 0.5294], ["O", "4g", 0.2172, 0.0574, 0.1667], ["O", "4g", 0.3957, 0.2914, 0.9315]], "relaxed_in": "r²SCAN", "starting_structure": "a guess, made by putting other elements into another crystal's structure, and relaxing or resizing it with learned potentials"}, "ground_state": {"method": "r²SCAN", "program": "dft", "energy_above_hull_meV_per_atom": 30}, "notes_on_the_results": {"notes": ["By their coarse meshes of k-points, the list's energies can be several meV off.", "The runs in the list of orders had another structure, spin state or filling of the orbitals than the ground state, so their energies don't measure the coupling of its spins.", "The polarisation is averaged over about 0.1 eV, and is negative since it favours the minority spin.", "The crystal's relaxation began in space group Ccce with 24 atoms in the primitive cell, and didn't keep that symmetry.", "Another structure of this formula, one from the Materials Project in space group Cmc2_1, lies 23 meV per atom below the crystal.", "The magnetic order is undecided, since an order that lay near or below parallel spins in rougher runs has no final run on this structure. The values are for the lowest that has one. The pairs that O bridges at over 140° are Ru–O–Ru at 3.80 to 3.92 Å (151 to 161°).", "This is the lowest state found from 17 collinear starts. The list's distances and energies, per Ru, are from rougher runs with fewer k-points, on the structure to which parallel spins first relaxed. With the full k-points, and relaxed only where that promised a gain, the best other state of short period lies 43 meV per Ru higher. An order that turns over less often, as with two layers up and two down, or unevenly, as with one spin in four, lies closer to parallel spins, at +29 meV per Ru with the full k-points, but isn't counted as the best other state. At least one more order whose period is longer than the shortest in its direction lies closer too, and isn't counted either. The list leaves out further states, from +61 up.", "Parallel spins gain 41 meV per Ru by a distortion that changes the crystal's symmetry, to which an opposed order led.", "Another order, which lay 1.5 meV per Ru above parallel spins in the rougher runs, has no final run on this state's structure. So their lead may be smaller.", "It is a half-metal, with its gap in the majority spin.", "The ground state leaves out spin–orbit coupling, which is strong on Ru, and can change or remove the moments, and with them the order and any gap."]}}